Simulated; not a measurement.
{"series": "HBr splitting across the bonds of amorphous GeSe₂", "what_changes": "the bond", "about": "These values are gathered from the members' own records, and the series may have further members that aren't given here. A pair of members is compared in the methods that have both. The methods disagree on it if two put it in opposite orders, each by more than any stated margin, and it's otherwise too close to tell if one is within that margin. Signs are counted likewise. A percentage is null where the mean size is within the margin. Agreement between methods doesn't show that they're right.", "quantities": [{"quantity": "the lowest top over the free gas, in eV", "methods_and_checks": ["Plane-wave PAW DFT in VASP 6.6.1, at Γ, in periodic amorphous cells with no surface, which a learned potential quenched or annealed and DFT relaxed. The learned potential PET-MAD searched the bonds, and r²SCAN+rVV10 repeated a few. The other methods are single points at its structures. A molecule H–Y splits across a bond M–X, to give M–Y and X–H. It reacts, with no second one to help it, and energies have no zero-point term. A top is a path's highest saddle, and its barrier counts from the lowest minimum found before it, inside the film. A lowest value is among the few bonds that DFT repeated, and a typical one is a mean over about three near the potential's median. Energies over the free gas include the strain of making room in a cell of fixed volume, which a surface would spare, and which can outweigh the bonds' own energies in a dense film or for a large molecule. At a metal, Y usually ends among several cations, of which M is only one and needn't be the nearest, so a film's different bonds can give much the same products. In a silicate X may have no second Si, so that the reaction there cuts no bridge between two Si. These reactions missed our thin check against measurements: the lowest energies of reaction were about 1.1 eV (530%) too low, the measured ones lay between our lowest and typical ones, and one of three orders was wrong. In small molecules all four functionals put such tops about 0.2 eV (15%) under CCSD(T)'s, so their agreement doesn't bound the error. A typical value is also unsure by about 0.2 eV (11 to 27%), from the choice of bonds. In films with a metal, a harder search moved values by up to 0.4 eV (about half their size), and a large molecule's typical ones by far more."], "members": [{"member": "Ge–Se", "r²SCAN+rVV10": 0.16, "r²SCAN": 0.47, "rev-vdW-DF2": 0.01, "PBE0-D3(BJ)": 0.06}, {"member": "Se–Se", "r²SCAN+rVV10": 0.67, "r²SCAN": 0.97, "rev-vdW-DF2": 0.55, "PBE0-D3(BJ)": 0.71}], "agreement": {"margin": 0.1, "all methods": {"on_each_member's_sign": {"agree": 1, "disagree": 0, "too_close_to_tell": 1}, "on_each_pair's_order": {"agree": 1, "disagree": 0}}, "r²SCAN against r²SCAN+rVV10": {"on_each_member's_sign": {"agree": 2, "disagree": 0}, "on_each_pair's_order": {"agree": 1, "disagree": 0}, "mean_difference": 0.305, "mean_absolute_difference_as_percent_of_the_mean_size": 73.5, "mean_absolute_difference_in_changes_between_members_as_percent_of_their_mean_size": 2.0}, "rev-vdW-DF2 against r²SCAN+rVV10": {"on_each_member's_sign": {"agree": 1, "disagree": 0, "too_close_to_tell": 1}, "on_each_pair's_order": {"agree": 1, "disagree": 0}, "mean_difference": -0.135, "mean_absolute_difference_as_percent_of_the_mean_size": 32.5, "mean_absolute_difference_in_changes_between_members_as_percent_of_their_mean_size": 5.9}, "PBE0-D3(BJ) against r²SCAN+rVV10": {"on_each_member's_sign": {"agree": 1, "disagree": 0, "too_close_to_tell": 1}, "on_each_pair's_order": {"agree": 1, "disagree": 0}, "mean_difference": -0.03, "mean_absolute_difference_as_percent_of_the_mean_size": 16.9, "mean_absolute_difference_in_changes_between_members_as_percent_of_their_mean_size": 27.5}}}, {"quantity": "the barrier at the bond with the lowest top, in eV", "methods_and_checks": ["Plane-wave PAW DFT in VASP 6.6.1, at Γ, in periodic amorphous cells with no surface, which a learned potential quenched or annealed and DFT relaxed. The learned potential PET-MAD searched the bonds, and r²SCAN+rVV10 repeated a few. The other methods are single points at its structures. A molecule H–Y splits across a bond M–X, to give M–Y and X–H. It reacts, with no second one to help it, and energies have no zero-point term. A top is a path's highest saddle, and its barrier counts from the lowest minimum found before it, inside the film. A lowest value is among the few bonds that DFT repeated, and a typical one is a mean over about three near the potential's median. Energies over the free gas include the strain of making room in a cell of fixed volume, which a surface would spare, and which can outweigh the bonds' own energies in a dense film or for a large molecule. At a metal, Y usually ends among several cations, of which M is only one and needn't be the nearest, so a film's different bonds can give much the same products. In a silicate X may have no second Si, so that the reaction there cuts no bridge between two Si. These reactions missed our thin check against measurements: the lowest energies of reaction were about 1.1 eV (530%) too low, the measured ones lay between our lowest and typical ones, and one of three orders was wrong. In small molecules all four functionals put such tops about 0.2 eV (15%) under CCSD(T)'s, so their agreement doesn't bound the error. A typical value is also unsure by about 0.2 eV (11 to 27%), from the choice of bonds. In films with a metal, a harder search moved values by up to 0.4 eV (about half their size), and a large molecule's typical ones by far more."], "members": [{"member": "Ge–Se", "r²SCAN+rVV10": 0.59, "r²SCAN": 0.62, "rev-vdW-DF2": 0.5, "PBE0-D3(BJ)": 0.57}, {"member": "Se–Se", "r²SCAN+rVV10": 1.13, "r²SCAN": 1.13, "rev-vdW-DF2": 1.05, "PBE0-D3(BJ)": 1.25}], "agreement": {"margin": 0.1, "all methods": {"on_each_member's_sign": {"agree": 2, "disagree": 0}, "on_each_pair's_order": {"agree": 1, "disagree": 0}}, "r²SCAN against r²SCAN+rVV10": {"on_each_member's_sign": {"agree": 2, "disagree": 0}, "on_each_pair's_order": {"agree": 1, "disagree": 0}, "mean_difference": 0.015, "mean_absolute_difference_as_percent_of_the_mean_size": 1.7, "mean_absolute_difference_in_changes_between_members_as_percent_of_their_mean_size": 5.6}, "rev-vdW-DF2 against r²SCAN+rVV10": {"on_each_member's_sign": {"agree": 2, "disagree": 0}, "on_each_pair's_order": {"agree": 1, "disagree": 0}, "mean_difference": -0.085, "mean_absolute_difference_as_percent_of_the_mean_size": 9.9, "mean_absolute_difference_in_changes_between_members_as_percent_of_their_mean_size": 1.9}, "PBE0-D3(BJ) against r²SCAN+rVV10": {"on_each_member's_sign": {"agree": 2, "disagree": 0}, "on_each_pair's_order": {"agree": 1, "disagree": 0}, "mean_difference": 0.05, "mean_absolute_difference_as_percent_of_the_mean_size": 8.1, "mean_absolute_difference_in_changes_between_members_as_percent_of_their_mean_size": 25.9}}}, {"quantity": "the lowest energy of reaction, in eV", "methods_and_checks": ["Plane-wave PAW DFT in VASP 6.6.1, at Γ, in periodic amorphous cells with no surface, which a learned potential quenched or annealed and DFT relaxed. The learned potential PET-MAD searched the bonds, and r²SCAN+rVV10 repeated a few. The other methods are single points at its structures. A molecule H–Y splits across a bond M–X, to give M–Y and X–H. It reacts, with no second one to help it, and energies have no zero-point term. A top is a path's highest saddle, and its barrier counts from the lowest minimum found before it, inside the film. A lowest value is among the few bonds that DFT repeated, and a typical one is a mean over about three near the potential's median. Energies over the free gas include the strain of making room in a cell of fixed volume, which a surface would spare, and which can outweigh the bonds' own energies in a dense film or for a large molecule. At a metal, Y usually ends among several cations, of which M is only one and needn't be the nearest, so a film's different bonds can give much the same products. In a silicate X may have no second Si, so that the reaction there cuts no bridge between two Si. These reactions missed our thin check against measurements: the lowest energies of reaction were about 1.1 eV (530%) too low, the measured ones lay between our lowest and typical ones, and one of three orders was wrong. In small molecules all four functionals put such tops about 0.2 eV (15%) under CCSD(T)'s, so their agreement doesn't bound the error. A typical value is also unsure by about 0.2 eV (11 to 27%), from the choice of bonds. In films with a metal, a harder search moved values by up to 0.4 eV (about half their size), and a large molecule's typical ones by far more."], "members": [{"member": "Ge–Se", "r²SCAN+rVV10": -0.22, "r²SCAN": 0.08, "rev-vdW-DF2": -0.2, "PBE0-D3(BJ)": -0.29}, {"member": "Se–Se", "r²SCAN+rVV10": -0.13, "r²SCAN": 0.17, "rev-vdW-DF2": -0.18, "PBE0-D3(BJ)": -0.19}], "agreement": {"margin": 0.1, "all methods": {"on_each_member's_sign": {"agree": 0, "disagree": 1, "too_close_to_tell": 1}, "on_each_pair's_order": {"agree": 0, "disagree": 0, "too_close_to_tell": 1}}, "r²SCAN against r²SCAN+rVV10": {"on_each_member's_sign": {"agree": 0, "disagree": 1, "too_close_to_tell": 1}, "on_each_pair's_order": {"agree": 0, "disagree": 0, "too_close_to_tell": 1}, "mean_difference": 0.3, "mean_absolute_difference_as_percent_of_the_mean_size": 171.4, "mean_absolute_difference_in_changes_between_members_as_percent_of_their_mean_size": null}, "rev-vdW-DF2 against r²SCAN+rVV10": {"on_each_member's_sign": {"agree": 2, "disagree": 0}, "on_each_pair's_order": {"agree": 0, "disagree": 0, "too_close_to_tell": 1}, "mean_difference": -0.015, "mean_absolute_difference_as_percent_of_the_mean_size": 20.0, "mean_absolute_difference_in_changes_between_members_as_percent_of_their_mean_size": null}, "PBE0-D3(BJ) against r²SCAN+rVV10": {"on_each_member's_sign": {"agree": 2, "disagree": 0}, "on_each_pair's_order": {"agree": 0, "disagree": 0, "too_close_to_tell": 1}, "mean_difference": -0.065, "mean_absolute_difference_as_percent_of_the_mean_size": 37.1, "mean_absolute_difference_in_changes_between_members_as_percent_of_their_mean_size": null}}}, {"quantity": "a typical top over the free gas, in eV", "methods_and_checks": ["Plane-wave PAW DFT in VASP 6.6.1, at Γ, in periodic amorphous cells with no surface, which a learned potential quenched or annealed and DFT relaxed. The learned potential PET-MAD searched the bonds, and r²SCAN+rVV10 repeated a few. The other methods are single points at its structures. A molecule H–Y splits across a bond M–X, to give M–Y and X–H. It reacts, with no second one to help it, and energies have no zero-point term. A top is a path's highest saddle, and its barrier counts from the lowest minimum found before it, inside the film. A lowest value is among the few bonds that DFT repeated, and a typical one is a mean over about three near the potential's median. Energies over the free gas include the strain of making room in a cell of fixed volume, which a surface would spare, and which can outweigh the bonds' own energies in a dense film or for a large molecule. At a metal, Y usually ends among several cations, of which M is only one and needn't be the nearest, so a film's different bonds can give much the same products. In a silicate X may have no second Si, so that the reaction there cuts no bridge between two Si. These reactions missed our thin check against measurements: the lowest energies of reaction were about 1.1 eV (530%) too low, the measured ones lay between our lowest and typical ones, and one of three orders was wrong. In small molecules all four functionals put such tops about 0.2 eV (15%) under CCSD(T)'s, so their agreement doesn't bound the error. A typical value is also unsure by about 0.2 eV (11 to 27%), from the choice of bonds. In films with a metal, a harder search moved values by up to 0.4 eV (about half their size), and a large molecule's typical ones by far more."], "members": [{"member": "Ge–Se", "note": "It's over 3 bonds. M and X stay bonded at 1 of them. A doubt at one of them: The path's stretches weren't all joined by saddles' own descents, so it may have a further hump.", "r²SCAN+rVV10": 0.99, "r²SCAN": 1.3, "rev-vdW-DF2": 0.81, "PBE0-D3(BJ)": 0.94}, {"member": "Se–Se", "note": "It's over 3 bonds. The potential found a path of this reaction's own at only 10 of 30 random bonds. M and X stay bonded at 1 of them. A doubt at one of them: With the gas taken from the path's start, the film relaxes to a form 0.14 eV over its first, so energies over the bare film may be too high by as much, and the barrier off by as much.", "r²SCAN+rVV10": 1.11, "r²SCAN": 1.42, "rev-vdW-DF2": 0.83, "PBE0-D3(BJ)": 1.21}], "agreement": {"margin": 0.1, "all methods": {"on_each_member's_sign": {"agree": 2, "disagree": 0}, "on_each_pair's_order": {"agree": 0, "disagree": 0, "too_close_to_tell": 1}}, "r²SCAN against r²SCAN+rVV10": {"on_each_member's_sign": {"agree": 2, "disagree": 0}, "on_each_pair's_order": {"agree": 1, "disagree": 0}, "mean_difference": 0.31, "mean_absolute_difference_as_percent_of_the_mean_size": 29.5, "mean_absolute_difference_in_changes_between_members_as_percent_of_their_mean_size": 0.0}, "rev-vdW-DF2 against r²SCAN+rVV10": {"on_each_member's_sign": {"agree": 2, "disagree": 0}, "on_each_pair's_order": {"agree": 0, "disagree": 0, "too_close_to_tell": 1}, "mean_difference": -0.23, "mean_absolute_difference_as_percent_of_the_mean_size": 21.9, "mean_absolute_difference_in_changes_between_members_as_percent_of_their_mean_size": 83.3}, "PBE0-D3(BJ) against r²SCAN+rVV10": {"on_each_member's_sign": {"agree": 2, "disagree": 0}, "on_each_pair's_order": {"agree": 1, "disagree": 0}, "mean_difference": 0.025, "mean_absolute_difference_as_percent_of_the_mean_size": 7.1, "mean_absolute_difference_in_changes_between_members_as_percent_of_their_mean_size": 125.0}}}, {"quantity": "a typical barrier, in eV", "methods_and_checks": ["Plane-wave PAW DFT in VASP 6.6.1, at Γ, in periodic amorphous cells with no surface, which a learned potential quenched or annealed and DFT relaxed. The learned potential PET-MAD searched the bonds, and r²SCAN+rVV10 repeated a few. The other methods are single points at its structures. A molecule H–Y splits across a bond M–X, to give M–Y and X–H. It reacts, with no second one to help it, and energies have no zero-point term. A top is a path's highest saddle, and its barrier counts from the lowest minimum found before it, inside the film. A lowest value is among the few bonds that DFT repeated, and a typical one is a mean over about three near the potential's median. Energies over the free gas include the strain of making room in a cell of fixed volume, which a surface would spare, and which can outweigh the bonds' own energies in a dense film or for a large molecule. At a metal, Y usually ends among several cations, of which M is only one and needn't be the nearest, so a film's different bonds can give much the same products. In a silicate X may have no second Si, so that the reaction there cuts no bridge between two Si. These reactions missed our thin check against measurements: the lowest energies of reaction were about 1.1 eV (530%) too low, the measured ones lay between our lowest and typical ones, and one of three orders was wrong. In small molecules all four functionals put such tops about 0.2 eV (15%) under CCSD(T)'s, so their agreement doesn't bound the error. A typical value is also unsure by about 0.2 eV (11 to 27%), from the choice of bonds. In films with a metal, a harder search moved values by up to 0.4 eV (about half their size), and a large molecule's typical ones by far more."], "members": [{"member": "Ge–Se", "note": "It's over 3 bonds. M and X stay bonded at 1 of them. A doubt at one of them: The path's stretches weren't all joined by saddles' own descents, so it may have a further hump.", "r²SCAN+rVV10": 0.93, "r²SCAN": 0.94, "rev-vdW-DF2": 0.82, "PBE0-D3(BJ)": 0.98}, {"member": "Se–Se", "note": "It's over 3 bonds. The potential found a path of this reaction's own at only 10 of 30 random bonds. M and X stay bonded at 1 of them. A doubt at one of them: With the gas taken from the path's start, the film relaxes to a form 0.14 eV over its first, so energies over the bare film may be too high by as much, and the barrier off by as much.", "r²SCAN+rVV10": 1.44, "r²SCAN": 1.45, "rev-vdW-DF2": 1.21, "PBE0-D3(BJ)": 1.63}], "agreement": {"margin": 0.1, "all methods": {"on_each_member's_sign": {"agree": 2, "disagree": 0}, "on_each_pair's_order": {"agree": 1, "disagree": 0}}, "r²SCAN against r²SCAN+rVV10": {"on_each_member's_sign": {"agree": 2, "disagree": 0}, "on_each_pair's_order": {"agree": 1, "disagree": 0}, "mean_difference": 0.01, "mean_absolute_difference_as_percent_of_the_mean_size": 0.8, "mean_absolute_difference_in_changes_between_members_as_percent_of_their_mean_size": 0.0}, "rev-vdW-DF2 against r²SCAN+rVV10": {"on_each_member's_sign": {"agree": 2, "disagree": 0}, "on_each_pair's_order": {"agree": 1, "disagree": 0}, "mean_difference": -0.17, "mean_absolute_difference_as_percent_of_the_mean_size": 14.3, "mean_absolute_difference_in_changes_between_members_as_percent_of_their_mean_size": 23.5}, "PBE0-D3(BJ) against r²SCAN+rVV10": {"on_each_member's_sign": {"agree": 2, "disagree": 0}, "on_each_pair's_order": {"agree": 1, "disagree": 0}, "mean_difference": 0.12, "mean_absolute_difference_as_percent_of_the_mean_size": 10.1, "mean_absolute_difference_in_changes_between_members_as_percent_of_their_mean_size": 27.5}}}, {"quantity": "a typical energy of reaction, in eV", "methods_and_checks": ["Plane-wave PAW DFT in VASP 6.6.1, at Γ, in periodic amorphous cells with no surface, which a learned potential quenched or annealed and DFT relaxed. The learned potential PET-MAD searched the bonds, and r²SCAN+rVV10 repeated a few. The other methods are single points at its structures. A molecule H–Y splits across a bond M–X, to give M–Y and X–H. It reacts, with no second one to help it, and energies have no zero-point term. A top is a path's highest saddle, and its barrier counts from the lowest minimum found before it, inside the film. A lowest value is among the few bonds that DFT repeated, and a typical one is a mean over about three near the potential's median. Energies over the free gas include the strain of making room in a cell of fixed volume, which a surface would spare, and which can outweigh the bonds' own energies in a dense film or for a large molecule. At a metal, Y usually ends among several cations, of which M is only one and needn't be the nearest, so a film's different bonds can give much the same products. In a silicate X may have no second Si, so that the reaction there cuts no bridge between two Si. These reactions missed our thin check against measurements: the lowest energies of reaction were about 1.1 eV (530%) too low, the measured ones lay between our lowest and typical ones, and one of three orders was wrong. In small molecules all four functionals put such tops about 0.2 eV (15%) under CCSD(T)'s, so their agreement doesn't bound the error. A typical value is also unsure by about 0.2 eV (11 to 27%), from the choice of bonds. In films with a metal, a harder search moved values by up to 0.4 eV (about half their size), and a large molecule's typical ones by far more."], "members": [{"member": "Ge–Se", "note": "It's over 3 bonds. M and X stay bonded at 1 of them.", "r²SCAN+rVV10": 0.36, "r²SCAN": 0.68, "rev-vdW-DF2": 0.22, "PBE0-D3(BJ)": 0.25}, {"member": "Se–Se", "note": "It's over 3 bonds. The potential found a path of this reaction's own at only 10 of 30 random bonds. M and X stay bonded at 1 of them. A doubt at one of them: With the gas taken from the path's start, the film relaxes to a form 0.14 eV over its first, so energies over the bare film may be too high by as much, and the barrier off by as much.", "r²SCAN+rVV10": 0.28, "r²SCAN": 0.58, "rev-vdW-DF2": 0.12, "PBE0-D3(BJ)": 0.24}], "agreement": {"margin": 0.1, "all methods": {"on_each_member's_sign": {"agree": 2, "disagree": 0}, "on_each_pair's_order": {"agree": 0, "disagree": 0, "too_close_to_tell": 1}}, "r²SCAN against r²SCAN+rVV10": {"on_each_member's_sign": {"agree": 2, "disagree": 0}, "on_each_pair's_order": {"agree": 0, "disagree": 0, "too_close_to_tell": 1}, "mean_difference": 0.31, "mean_absolute_difference_as_percent_of_the_mean_size": 96.9, "mean_absolute_difference_in_changes_between_members_as_percent_of_their_mean_size": null}, "rev-vdW-DF2 against r²SCAN+rVV10": {"on_each_member's_sign": {"agree": 2, "disagree": 0}, "on_each_pair's_order": {"agree": 0, "disagree": 0, "too_close_to_tell": 1}, "mean_difference": -0.15, "mean_absolute_difference_as_percent_of_the_mean_size": 46.9, "mean_absolute_difference_in_changes_between_members_as_percent_of_their_mean_size": null}, "PBE0-D3(BJ) against r²SCAN+rVV10": {"on_each_member's_sign": {"agree": 2, "disagree": 0}, "on_each_pair's_order": {"agree": 0, "disagree": 0, "too_close_to_tell": 1}, "mean_difference": -0.075, "mean_absolute_difference_as_percent_of_the_mean_size": 23.4, "mean_absolute_difference_in_changes_between_members_as_percent_of_their_mean_size": null}}}]}